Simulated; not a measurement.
{"formula": "Sc4AuZn3", "space_group": "P4/mmm", "property": "orbital make-up of the electronic states", "method": {"name": "r²SCAN, with Löwdin's projections of the states", "program": "our DFT code", "known_error": "In our tests on 61 crystals, our DFT code and VASP agreed within 0.05 eV on a centre and 1 point on a share nine times in ten, but another choice of orbitals often changes a share by 10 to 60% of itself, and typically moves a centre by 0.1 eV, or by 0.3 for an early metal's d and 0.7 for a metal's p."}, "notes": ["Our DFT code projects the states on free atoms' orbitals, made orthogonal by Löwdin's method, and our own script averages over energy, so counts and shares are approximate.", "A shell's centre is the mean energy of the middle 80% of its filled states, over all its element's atoms, and its marks are the means around their 10% and 90% points. Its count includes its share of the bonds, so a formally empty shell has one too.", "In our tests against measurement (in arXiv:1505.05245 and arXiv:2007.11150), r²SCAN put the d states of Zn and Cd 1.6 to 3.2 eV too high.", "Energies are from the Fermi level, and states are counted down to −12 eV, or −17 for Sc 3d and Zn 3d. A shell may have gaps between its marks, so its centre is a mean and needn't be a level. Weight in a distant band can pull a mark far out, and the centre too.", "Densities of states are of both spins, and are converged to about 5%, except beside narrow peaks and in dips. Those at the Fermi level are averaged over about 0.1 eV, so beside a steep edge they take in its tail.", "The rest of the states lies in shells that aren't named, such as most elements' outer s, or in no orbital, as between the atoms. Most metals' empty p shells aren't projected on, so their neighbours' counts and shares take in part of that weight.", "The d shell of Sc is wide enough to take in part of the neighbours' states, so its weight in the filled states and at the Fermi level can be too high.", "These states are calculated without spin–orbit coupling, which would split Au 5d."], "structure": {"cell": {"a": 3.355, "c": 13.274}, "sites": [["Sc", "2g", 0, 0, 0.1274], ["Sc", "2g", 0, 0, 0.3759], ["Au", "1c", 0.5, 0.5, 0], ["Zn", "1d", 0.5, 0.5, 0.5], ["Zn", "2h", 0.5, 0.5, 0.2544]], "relaxed_in": "r²SCAN", "starting_structure": "a calculated one from the Alexandria database"}, "values": {"filled_shells": {"Sc 3d": {"electrons_per_atom": 2.1, "centre_eV": -1.75, "lower_mark_eV": -5.2, "upper_mark_eV": -0.2}, "Au 5d": {"electrons_per_atom": 9.6, "centre_eV": -5.24, "lower_mark_eV": -5.9, "upper_mark_eV": -4.2}, "Zn 3d": {"electrons_per_atom": 9.9, "centre_eV": -7.27, "lower_mark_eV": -7.4, "upper_mark_eV": -7.1}}, "states_at_the_fermi_level_per_eV_per_atom": 0.69, "mean_states_per_eV_per_atom_in_ranges_from_the_fermi_level": {"−1.5 to 0 eV": 0.63, "−0.3 to 0 eV": 0.65, "0 to 0.3 eV": 0.72, "0 to 1.5 eV": 0.91}, "shares_at_the_fermi_level_percent": {"Sc 3d": 75, "Au 5d": 1, "Zn 3d": 1, "the rest": 22}, "states_at_the_fermi_level_per_eV_per_atom_of_its_element": {"Sc 3d": 1.04, "Au 5d": 0.076, "Zn 3d": 0.02}}, "ground_state": {"method": "r²SCAN", "program": "our DFT code", "energy_above_hull_meV_per_atom": 4, "magnetic_order": "none"}, "notes_on_the_results": {"notes": ["Within 1.5 eV of the Fermi level the density of states, per eV and atom and averaged over about 0.1 eV, is highest (1.41) at +1.30 eV. Within 1.5 eV of the Fermi level it is lowest (0.51) at +0.80 eV."]}, "run_times": {"this_property": ["Our DFT code, r²SCAN single point with density of states (8 atoms, 363 k-points, 2,000-point k-mesh for the density of states): 16 s on 16 vCPUs (AMD EPYC)."]}}